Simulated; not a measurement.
{"formula": "Zn2PdF8", "space_group": "C2/m", "property": "orbital make-up of the electronic states", "method": {"name": "r²SCAN, with Löwdin's projections of the states", "program": "our DFT code", "known_error": "In our tests on 61 crystals, our DFT code and VASP agreed within 0.05 eV on a centre and 1 point on a share nine times in ten, but another choice of orbitals often changes a share by 10 to 60% of itself, and typically moves a centre by 0.1 eV, or by 0.3 for an early metal's d and 0.7 for a metal's p."}, "notes": ["Our DFT code projects the states on free atoms' orbitals, made orthogonal by Löwdin's method, and our own script averages over energy, so counts and shares are approximate.", "A shell's centre is the mean energy of the middle 80% of its filled states, over all its element's atoms, and its marks are the means around their 10% and 90% points. Its count includes its share of the bonds, so a formally empty shell has one too.", "What a shell has below the lowest energy that is counted, as in the 2s bands of N, O and F, is left out, so its count can be short.", "In our tests against measurement (in arXiv:1505.05245 and arXiv:2007.11150), r²SCAN put the d states of Zn and Cd 1.6 to 3.2 eV too high.", "Energies are from the valence-band top, and states are counted down to −12 eV, or −17 for Zn 3d. A shell may have gaps between its marks, so its centre is a mean and needn't be a level. Weight in a distant band can pull a mark far out, and the centre too.", "The shares of the highest filled and the lowest empty state are means over any states that are degenerate with them. Those within 0.3 eV can differ, since a flatter band nearby can outweigh that state.", "The rest of the states lies in shells that aren't named, such as most elements' outer s, or in no orbital, as between the atoms. Most metals' empty p shells aren't projected on, so their neighbours' counts and shares take in part of that weight.", "The remaining notes are on the crystal's structure and ground state.", "In our tests on compounds of Rh, Ir, Pd, Pt or Au with oxygen or a halogen, the gap in r²SCAN was typically 30 to 50% narrower than HSE06's, which may itself be too wide."], "values": {"filled_shells": {"Zn 3d": {"electrons_per_atom": 9.9, "centre_eV": -3.31, "lower_mark_eV": -4.9, "upper_mark_eV": -1.3}, "Pd 4d": {"electrons_per_atom": 7.5, "centre_eV": -3.41, "lower_mark_eV": -6.4, "upper_mark_eV": -0.3}, "F 2p": {"electrons_per_atom": 5.6, "centre_eV": -2.81, "lower_mark_eV": -5.4, "upper_mark_eV": -0.8}}, "shares_within_0.3_eV_of_the_valence_band_top_percent": {"F 2p": 59, "Pd 4d": 28, "Zn 3d": 11, "the rest": 2}, "shares_within_0.3_eV_of_the_conduction_band_bottom_percent": {"Pd 4d": 51, "F 2p": 42, "Zn 3d": 1, "the rest": 7}, "shares_of_the_highest_filled_state_percent": {"F 2p": 60, "Pd 4d": 27, "Zn 3d": 11, "the rest": 1}, "shares_of_the_lowest_empty_state_percent": {"Pd 4d": 50, "F 2p": 40, "the rest": 10}}, "structure": {"cell": {"a": 9.19, "b": 6.773, "c": 4.188, "beta": 91.94}, "sites": [["Zn", "4i", 0.3791, 0, 0.2353], ["Pd", "2a", 0, 0, 0], ["F", "4i", 0.1687, 0, 0.2823], ["F", "4i", 0.4025, 0, 0.7369], ["F", "8j", 0.103, 0.2026, 0.7774]], "relaxed_in": "r²SCAN", "starting_structure": "a calculated one from the Alexandria database"}, "ground_state": {"method": "r²SCAN", "program": "our DFT code", "energy_above_hull_meV_per_atom": 58, "magnetic_order": "none"}, "run_times": {"this_property": ["Our DFT code, r²SCAN single point with density of states (11 atoms, 150 k-points, 1,300-point k-mesh for the density of states): 16 s on 16 vCPUs (AMD EPYC)."]}}